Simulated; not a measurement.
{"subject": "Diffusion of Ru along the coincidence interface of Mo(110) with β-Si3N4(0001)", "series": ["Solutes and the host's own atoms diffusing along the coincidence interface of Mo(110) with β-Si3N4(0001), in which the moving element changes", "Diffusion of Ru along interfaces of Mo (bcc), in which the liner or cap changes"], "method": "Plane-wave PAW r²SCAN, at a cutoff of 510 eV, with no spin–orbit coupling, zero-point energy, tunnelling or entropy. The periodic cell has 202 sites and one defect, 7.7 Å from its images. Its size is fixed, as are the atoms at its second interface, 13.0 Å away through the Mo and 12.1 Å on the other side. The perfect crystal's cell has 128 sites, and meshes that are about as dense. A learned potential proposed the defect's forms and the hops between them, some of several atoms at once, from 4.5 Å into the Mo, where heights are negative, to 1.0 Å beyond the interface. The guest wasn't tried on the sites of the Si3N4 or inside that, where it may lie lower. An optimiser of ours then relaxed on r²SCAN's forces the forms that might be lowest, and the forms and saddles of the lowest routes, aiming at 0.03 eV/Å, on 3 k-points and with a Gaussian smearing of 0.25 eV. Those runs had no spin. It passed by those of the host's hops that the potential, corrected by the case's DFT results, put about 0.3 eV or more under their route's top. For some lesser hop it found only a path that stays under the route's top, and no saddle. Hops in which atoms pass from site to site in a ring round the cell were left out. Each relaxed hop was traced from end to end, in steps that move no atom by more than about 1 Å, so a short one may have no points but its ends and its top. No frequencies were calculated. Each energy is a single point on 24 k-points, with a search for lower electronic states, extrapolated from a smearing of 0.15 eV. There the program solves a few k-points and interpolates to the rest, and the search's trials take a coarser mesh. The other methods are such single points on r²SCAN's deciding structures, on 24 k-points, scaled to their own volume of Mo: PBEsol (480 eV, lengths × 0.9932) and RPBE (480 eV, lengths × 1.008). Lengths, charges and moments are r²SCAN's. A route is a chain of hops that carries Ru on without end, at least partly along the named direction, and its migration barrier is its highest point over that defect's lowest form. A guest and its vacancy or extra atom travel together, within about half the cell's width, so routes on which they part are left out. Each activation energy counts from the lowest state in its own cell, so where the interface binds the mover it can have a higher one than the crystal and still carry more. An activation energy adds the cost of forming that defect from the lowest state of Ru in the same cell, with the host's atoms taken from or given to the perfect crystal.", "known_errors": "In random cases without a gap, a second search, twice as hard and on another potential, changed the easiest direction's value by 0.03 eV on average (2% of the mean value), and by over 0.1 eV in 4 of 32, and the other direction's by 0.02 eV on average (1% of the mean value), and by over 0.1 eV in 3 of 32. In tests, mostly of metals' grain boundaries, a new search in a cell of about twice the area changed the easiest direction's value by 0.15 eV on average (8% of the mean value), and by over 0.1 eV in 7 of 12, and the other direction's by 0.13 eV on average (6% of the mean value), and by over 0.1 eV in 3 of 11. One ordered boundary or interface at 0 K isn't a real one, which is more disordered and has many routes.", "lab_check": "This sort missed its lab check, of activation energies along wires' interfaces. Differences between liners or caps were off by 0.39 eV, or 128% of their measured size. Real liners and caps are often amorphous, and ours are crystals.", "clean_interface": {"method": "r²SCAN", "surface_cells_of_wire_and_partner": [15, 2], "angle_between_their_shortest_lattice_vectors_deg": 19.5, "wire_strain_percent": 0, "partner_principal_strains_percent": [3.6, 1.5], "wire_thickness_A": 13.0, "partner_thickness_A": 12.1, "wire_atoms_in_a_full_layer": 15, "wire_atoms_added_at_the_interface": 0, "wires_outer_layers": [{"atoms": 15, "spacing_from_the_partners_first_layer_A": 1.93}], "pairs_across_the_interface": {"Mo-N": {"shortest_A": 2.11, "within_2.7_A": {"pairs_per_nm2": 15.2, "mean_A": 2.3}}, "Mo-Si": {"shortest_A": 2.39, "within_3.18_A": {"pairs_per_nm2": 18.0, "mean_A": 2.68}}}, "work_of_parting_one_layer_within_the_wire_J_m2": 5.85, "found_by": "learned potentials' searches over translations and the number of the wire's atoms, with the lowest forms relaxed in r²SCAN. The orientation and termination were chosen, and the interface was kept sharp."}, "in_the_perfect_crystal": [{"defect": "Ru on a site", "searched": {"PET-MAD": {"starts": 5, "forms": 1}, "r²SCAN": {"forms": 1}}, "forms": [{"form": "A", "Ru": {"neighbours_A": {"Mo": [2.74, 2.74, 2.74, 2.74, 2.74, 2.74, 2.74, 2.75, 3.12, 3.12, 3.12, 3.12, 3.12, 3.12]}, "next_atom_beyond_those_A": 4.45, "Voronoi_volume_A3": 15.7, "from_the_nearest_Mo_site_A": 0.0, "Bader_charge_e": -0.86}, "over_the_lowest_form_eV": {"r²SCAN": 0.0}}], "lowest_form_over_the_lowest_state_of_Ru_here_eV": {"r²SCAN": 0.0, "PBEsol": 0.0, "RPBE": 0.0}}, {"defect": "Ru in place of Mo, with one Mo vacancy", "searched": {"PET-MAD": {"starts": 25, "forms": 5, "paths": 10}, "r²SCAN": {"forms": 2, "paths": 2, "further_tops_looked_at": 1}}, "forms": [{"form": "A", "Ru": {"neighbours_A": {"Mo": [2.69, 2.71, 2.72, 2.72, 2.73, 2.73, 2.73, 3.11, 3.12, 3.12, 3.13, 3.13, 3.13]}, "next_atom_beyond_those_A": 4.44, "Voronoi_volume_A3": 17.0, "from_the_nearest_Mo_site_A": 0.01, "Bader_charge_e": -0.82}, "emptiest_Mo_site_before_it_was_emptied": {"neighbours_A": {"Mo": [2.73, 2.73, 2.73, 2.73, 2.73, 2.73, 2.73, 2.73, 3.15, 3.15, 3.15, 3.15, 3.15, 3.15]}, "next_atom_beyond_those_A": 4.46, "Voronoi_volume_A3": 15.6}, "nearest_atom_to_that_site_now_A": 2.69, "Ru_to_that_A": 2.74, "over_the_lowest_form_eV": {"r²SCAN": 0.0}}, {"form": "B", "Ru": {"neighbours_A": {"Mo": [2.69, 2.69, 2.7, 2.7, 2.77, 2.77, 2.77, 2.77, 3.12, 3.12, 3.12, 3.12, 3.18]}, "next_atom_beyond_those_A": 4.39, "Voronoi_volume_A3": 15.9, "from_the_nearest_Mo_site_A": 0.05, "Bader_charge_e": -0.93}, "emptiest_Mo_site_before_it_was_emptied": {"neighbours_A": {"Mo": [2.73, 2.73, 2.73, 2.73, 2.73, 2.73, 2.73, 2.73, 3.15, 3.15, 3.15, 3.15, 3.15, 3.15]}, "next_atom_beyond_those_A": 4.46, "Voronoi_volume_A3": 15.6}, "nearest_atom_to_that_site_now_A": 2.7, "Ru_to_that_A": 3.1, "over_the_lowest_form_eV": {"r²SCAN": 0.2}}], "lowest_form_over_the_lowest_state_of_Ru_here_eV": {"r²SCAN": 2.68, "PBEsol": 2.63, "RPBE": 2.41}, "main_hops": [{"hop": 1, "between_forms": ["A", "A"], "atoms_that_move_A": [["Ru", 2.75]], "Ru_at_the_top": {"neighbours_A": {"Mo": [2.65, 2.65, 2.65, 2.65, 2.65, 2.65]}, "next_atom_beyond_those_A": 3.34, "Voronoi_volume_A3": 19.0, "Bader_charge_e": -0.61}, "top_over_its_two_ends_eV": {"r²SCAN": [1.16, 1.16]}, "top_over_the_lowest_form_eV": {"r²SCAN": 1.16}}, {"hop": 2, "between_forms": ["A", "B"], "atoms_that_move_A": [["Mo", 2.67]], "Mo_at_the_top": {"neighbours_A": {"Mo": [2.62, 2.63, 2.68, 2.69, 2.72], "Ru": [2.64]}, "next_atom_beyond_those_A": 3.24, "Voronoi_volume_A3": 19.2, "Bader_charge_e": 0.22}, "top_over_its_two_ends_eV": {"r²SCAN": [1.24, 1.05]}, "top_over_the_lowest_form_eV": {"r²SCAN": 1.24}}], "lowest_route_in_any_direction": {"hops_in_a_repeat": 5, "repeat_A": 2.74, "highest_hop": 2, "migration_barrier_eV": {"r²SCAN": 1.24, "PBEsol": 1.13, "RPBE": 1.09}}}, {"defect": "Ru as an interstitial, or on a site beside an interstitial Mo atom", "not_calculated": "The learned potential put this defect's forms, and any routes that it found, over 1 eV above another's."}], "at_the_interface": [{"defect": "Ru on a site", "searched": {"PET-MAD": {"starts": 46, "forms": 30}, "r²SCAN": {"forms": 1}}, "forms": [{"form": "A", "Ru": {"height_A": -1.2, "neighbours_A": {"Si": [2.36], "Mo": [2.5, 2.65, 2.67, 2.74, 2.76, 2.82, 2.92, 3.01]}, "next_atom_beyond_those_A": 3.06, "Voronoi_volume_A3": 15.2, "from_the_nearest_Mo_site_A": 0.14, "Bader_charge_e": -0.99}, "over_the_lowest_form_eV": {"r²SCAN": 0.0}}], "lowest_form_over_the_lowest_state_of_Ru_here_eV": {"r²SCAN": 0.0, "PBEsol": 0.0, "RPBE": 0.0}}, {"defect": "Ru in place of Mo, with one Mo vacancy", "searched": {"PET-MAD": {"starts": 330, "forms": 331, "paths": 432}, "r²SCAN": {"forms": 32, "paths": 19, "further_tops_looked_at": 9}}, "forms": [{"form": "A", "Ru": {"height_A": -1.2, "neighbours_A": {"Si": [2.4], "Mo": [2.48, 2.65, 2.66, 2.7, 2.75, 2.75, 2.93, 2.99]}, "next_atom_beyond_those_A": 3.07, "Voronoi_volume_A3": 15.3, "from_the_nearest_Mo_site_A": 0.12, "Bader_charge_e": -0.92}, "emptiest_Mo_site_before_it_was_emptied": {"height_A": -0.87, "neighbours_A": {"N": [2.23, 2.56], "Si": [2.61, 2.66], "Mo": [2.72, 2.78, 2.8, 2.81, 2.84, 2.94]}, "next_atom_beyond_those_A": 3.13, "Voronoi_volume_A3": 14.8}, "nearest_atom_to_that_site_now_A": 2.1, "Ru_to_that_A": 3.11, "over_the_lowest_form_eV": {"r²SCAN": 0.0}}, {"form": "B", "Ru": {"height_A": -3.11, "neighbours_A": {"Mo": [2.65, 2.67, 2.71, 2.73, 2.74, 2.75, 2.81, 2.99, 3.03, 3.09, 3.13, 3.16, 3.21]}, "next_atom_beyond_those_A": 4.18, "Voronoi_volume_A3": 16.8, "from_the_nearest_Mo_site_A": 0.12, "Bader_charge_e": -0.79}, "emptiest_Mo_site_before_it_was_emptied": {"height_A": -1.17, "neighbours_A": {"Si": [2.48], "Mo": [2.54, 2.62, 2.65, 2.7, 2.71, 2.79, 3.01, 3.04, 3.06], "N": [3.11]}, "next_atom_beyond_those_A": 3.2, "Voronoi_volume_A3": 15.3}, "nearest_atom_to_that_site_now_A": 2.4, "Ru_to_that_A": 2.51, "over_the_lowest_form_eV": {"r²SCAN": 1.57}}, {"form": "C", "Ru": {"height_A": -1.21, "neighbours_A": {"Si": [2.38], "Mo": [2.54, 2.58, 2.64, 2.77, 2.88, 2.94, 2.98]}, "next_atom_beyond_those_A": 3.08, "Voronoi_volume_A3": 16.9, "from_the_nearest_Mo_site_A": 0.04, "Bader_charge_e": -0.89}, "emptiest_Mo_site_before_it_was_emptied": {"height_A": -3.22, "neighbours_A": {"Mo": [2.62, 2.65, 2.68, 2.71, 2.71, 2.72, 2.75, 2.8, 3.1, 3.11, 3.13, 3.15, 3.23, 3.25]}, "next_atom_beyond_those_A": 4.3, "Voronoi_volume_A3": 15.3}, "nearest_atom_to_that_site_now_A": 2.58, "Ru_to_that_A": 2.58, "over_the_lowest_form_eV": {"r²SCAN": 1.75}}], "lowest_form_over_the_lowest_state_of_Ru_here_eV": {"r²SCAN": 1.08, "PBEsol": 1.2, "RPBE": 0.94}, "main_hops": [{"hop": 1, "between_forms": ["one that isn't listed", "one that isn't listed"], "atoms_that_move_A": [["Mo", 2.22]], "Mo_at_the_top": {"height_A": -0.93, "neighbours_A": {"N": [2.06]}, "next_atom_beyond_those_A": 2.57, "Voronoi_volume_A3": 17.9, "Bader_charge_e": 0.59}, "top_over_the_lowest_form_eV": {"r²SCAN": 3.04}}, {"hop": 2, "between_forms": ["B", "C"], "atoms_that_move_A": [["Ru", 2.47]], "Ru_at_the_top": {"height_A": -1.93, "neighbours_A": {"Mo": [2.55, 2.58, 2.62, 2.67, 2.69, 2.76]}, "next_atom_beyond_those_A": 3.07, "Voronoi_volume_A3": 18.4, "Bader_charge_e": -0.62}, "top_over_its_two_ends_eV": {"r²SCAN": [1.54, 1.35]}, "top_over_the_lowest_form_eV": {"r²SCAN": 3.1}}], "lowest_route_along_[-111]": {"hops_in_a_repeat": 31, "repeat_A": {"[-111]": 13.64, "[1-12]": 7.72}, "highest_hop": 2, "migration_barrier_eV": {"r²SCAN": 3.1, "PBEsol": 2.73, "RPBE": 2.75}}, "lowest_route_along_[1-12]": {"hops_in_a_repeat": 31, "repeat_A": {"[-111]": 13.64, "[1-12]": 7.72}, "highest_hop": 2, "migration_barrier_eV": {"r²SCAN": 3.1, "PBEsol": 2.73, "RPBE": 2.75}}}, {"defect": "Ru as an interstitial, or on a site beside an interstitial Mo atom", "searched": {"PET-MAD": {"starts": 312, "paths": 1531}, "r²SCAN": {"paths": 13, "further_tops_looked_at": 20}}, "lowest_form_over_the_lowest_state_of_Ru_here_eV": {"r²SCAN": 1.07, "PBEsol": 1.12, "RPBE": 1.18}, "main_hops": [{"hop": 1, "between_forms": ["one that isn't listed", "E"], "atoms_that_move_A": [["Ru", 2.11], ["Mo", 1.11]], "Ru_at_the_top": {"height_A": 0.54, "neighbours_A": {"N": [2.18, 2.19, 2.37], "Mo": [2.22], "Si": [2.36]}, "next_atom_beyond_those_A": 2.64, "Voronoi_volume_A3": 13.0, "Bader_charge_e": 0.02}, "top_over_the_lowest_form_eV": {"r²SCAN": 3.59}}, {"hop": 2, "between_forms": ["D", "C"], "atoms_that_move_A": [["Ru", 3.32], ["N", 0.87]], "Ru_at_the_top": {"height_A": 0.35, "neighbours_A": {"N": [1.98, 2.64], "Mo": [2.28, 2.51, 2.62], "Si": [2.38, 2.4]}, "next_atom_beyond_those_A": 2.91, "Voronoi_volume_A3": 14.3, "Bader_charge_e": -0.47}}, {"hop": 3, "between_forms": ["B", "E"], "atoms_that_move_A": [["Ru", 3.25], ["Si", 1.18]], "Ru_at_the_top": {"height_A": 0.44, "neighbours_A": {"Mo": [2.19, 2.62, 2.76], "N": [2.29, 2.47, 2.52, 2.69], "Si": [2.3, 2.39]}, "next_atom_beyond_those_A": 3.13, "Voronoi_volume_A3": 13.3, "Bader_charge_e": -0.3}, "top_over_its_two_ends_eV": {"r²SCAN": [2.44, 0.92]}, "top_over_the_lowest_form_eV": {"r²SCAN": 3.65}}], "lowest_route_along_[-111]": {"hops_in_a_repeat": 9, "repeat_A": {"[-111]": 13.64, "[1-12]": 0.0}, "highest_hop": 2}, "lowest_route_along_[1-12]": {"hops_in_a_repeat": 5, "repeat_A": {"[-111]": 0.0, "[1-12]": 7.72}, "highest_hop": 3, "migration_barrier_eV": {"r²SCAN": 3.65, "PBEsol": 3.69, "RPBE": 3.34}}}], "result": {"in the perfect crystal": {"carried_in_r²SCAN_by": "Ru in place of Mo, with one Mo vacancy", "activation_energy_eV": {"r²SCAN": 3.93, "PBEsol": 3.76, "RPBE": 3.5}}, "along [-111]": {"carried_in_r²SCAN_by": "Ru in place of Mo, with one Mo vacancy", "activation_energy_eV": {"r²SCAN": 4.18, "PBEsol": 3.93, "RPBE": 3.69}}, "along [1-12]": {"carried_in_r²SCAN_by": "Ru in place of Mo, with one Mo vacancy", "activation_energy_eV": {"r²SCAN": 4.18, "PBEsol": 3.93, "RPBE": 3.69}}, "segregation_energy_eV_negative_if_bound": {"r²SCAN": -1.38, "PBEsol": -1.33, "RPBE": -1.28}, "easiest_top_over_the_lowest_state_in_the_perfect_crystal_eV": {"r²SCAN": 2.8, "PBEsol": 2.6, "RPBE": 2.41}, "easiest_direction_less_the_perfect_crystal_eV": {"r²SCAN": 0.26, "PBEsol": 0.17, "RPBE": 0.19}, "agreement": "The methods agree on the sign. In r²SCAN, PBEsol and RPBE the activation energy is higher along the interface. They span 0.09 eV, or 35% of the largest.", "with_the_segregation_energy_counted": {"about": "That difference plus the segregation energy is the change in the activation energy of the flux of Ru, while it's dilute and in equilibrium with the perfect crystal. A strongly bound one soon fills its sites, and then gains less.", "easiest_direction_less_the_perfect_crystal_eV": {"r²SCAN": -1.12, "PBEsol": -1.16, "RPBE": -1.09}, "agreement": "The methods agree on the sign. In r²SCAN, PBEsol and RPBE that flux has a lower activation energy along the interface. They span 0.07 eV, or 6% of the largest."}, "log10_rates": {"about": "The common logarithm of (kT/h) exp(−E/kT), per second, with that activation energy as E. The prefactor is assumed, and entropies and correlation are left out, so it may be off by a few powers of ten.", "at_100_C": {"easiest direction": {"r²SCAN": -43.6, "PBEsol": -40.2, "RPBE": -36.9, "spread": 6.7}, "perfect crystal": {"r²SCAN": -40.2, "PBEsol": -37.9, "RPBE": -34.4, "spread": 5.8}}, "at_400_C": {"easiest direction": {"r²SCAN": -18.1, "PBEsol": -16.3, "RPBE": -14.5, "spread": 3.6}, "perfect crystal": {"r²SCAN": -16.3, "PBEsol": -15.0, "RPBE": -13.1, "spread": 3.2}}}}, "structures": {"of": "Ru in place of Mo, with one Mo vacancy, at the interface, relaxed in r²SCAN", "cell_A": [[0.0, 7.7175, 0.0], [-13.6428, 0.0, 0.0], [-1.589, -1.1952, 25.0863]], "interface_at_z_A": 12.54, "symbols": "Si Si Si N N N N Si Si Si N N N N Si Si Si N N N N Si Si Si N N N N Mo Mo Mo Mo Mo Mo Mo Mo Mo Mo Mo Mo Mo Mo Mo Si Si Si N N N N Si Si Si N N N N Si Si Si N N N N Si Si Si N N N N Si Si Si N N N N Si Si Si N N N N Si Si Si N N N N Si Si Si N N N N Si Si Si N N N N Si Si Si N N N N Si Si Si N N N N Si Si Si N N N N Mo Mo Mo Mo Mo Mo Mo Mo Mo Mo Mo Mo Mo Mo Mo Mo Mo Mo Mo Mo Mo Mo Mo Mo Mo Mo Mo Mo Mo Mo Mo Mo Mo Mo Mo Mo Mo Mo Mo Mo Mo Mo Mo Mo Mo Mo Mo Mo Mo Mo Mo Mo Mo Mo Mo Mo Mo Mo Mo Mo Mo Mo Mo Mo Mo Mo Mo Mo Mo Mo Mo Mo Mo Ru", "lowest_form_A": [[9.63, -4.1, 22.18], [-1.19, -5.26, 22.12], [12.06, -2.25, 22.22], [11.38, -3.87, 22.22], [2.11, -6.22, 22.03], [4.59, -2.75, 22.1], [0.18, -2.31, 22.12], [2.8, -7.81, 22.19], [5.65, -1.38, 22.23], [5.24, -6.07, 22.21], [4.56, -7.69, 22.33], [8.88, -2.52, 22.06], [11.42, -6.69, 22.07], [7.01, -6.26, 22.09], [4.11, -3.5, 23.59], [1.15, -2.23, 23.54], [1.59, -5.35, 23.43], [2.31, -3.69, 23.6], [11.53, -1.48, 23.74], [9.19, -5.05, 23.57], [-0.11, -5.2, 23.43], [10.86, -7.47, 23.51], [8.02, -6.38, 23.5], [8.47, -1.66, 23.51], [9.13, -7.75, 23.43], [4.64, -5.18, 23.58], [2.15, -8.51, 23.64], [6.74, -1.38, 23.62], [0.75, -1.39, 0.42], [13.55, -6.65, 0.54], [12.49, -4.07, 0.39], [3.42, -1.67, 0.67], [2.6, -6.6, 0.42], [1.51, -4.14, 0.4], [6.21, -1.46, 0.73], [5.22, -6.84, 0.3], [4.5, -4.03, 0.4], [8.9, -1.39, 0.49], [7.96, -6.63, 0.38], [7.21, -4.07, 0.36], [11.67, -1.36, 0.4], [10.69, -6.55, 0.6], [9.84, -3.82, 0.47], [9.59, -4.12, 13.38], [-0.64, -4.43, 13.58], [11.96, -2.07, 13.45], [11.35, -3.79, 13.38], [2.08, -6.3, 13.34], [4.47, -2.73, 13.51], [-0.04, -2.75, 13.76], [2.73, -8.02, 13.56], [5.59, -1.38, 13.58], [5.1, -6.11, 13.58], [4.46, -7.74, 13.66], [8.89, -2.49, 13.46], [11.28, -6.97, 13.15], [6.84, -6.36, 13.44], [4.01, -3.63, 14.9], [1.16, -2.49, 14.99], [1.6, -5.49, 14.86], [2.26, -3.86, 14.84], [11.52, -1.36, 14.96], [9.07, -4.92, 14.87], [-0.14, -5.28, 14.99], [10.81, -7.49, 14.78], [7.96, -6.28, 14.8], [8.36, -1.61, 14.85], [9.03, -7.69, 14.71], [4.71, -5.23, 15.01], [2.17, -1.05, 15.01], [6.6, -1.44, 14.98], [9.59, -4.05, 16.31], [12.41, -5.29, 16.33], [12.06, -2.24, 16.37], [11.36, -3.86, 16.29], [2.06, -6.31, 16.34], [4.51, -2.81, 16.37], [0.19, -2.41, 16.43], [2.78, -7.91, 16.42], [5.59, -1.42, 16.41], [5.26, -6.1, 16.41], [4.54, -7.72, 16.4], [8.85, -2.45, 16.32], [11.33, -6.68, 16.27], [7.02, -6.26, 16.32], [4.01, -3.65, 17.81], [1.2, -2.41, 17.85], [1.53, -5.45, 17.76], [2.24, -3.84, 17.79], [11.58, -1.4, 17.82], [9.1, -4.88, 17.77], [-0.25, -5.32, 17.78], [10.83, -7.52, 17.74], [8.03, -6.28, 17.75], [8.35, -1.61, 17.77], [9.07, -7.71, 17.73], [4.78, -5.24, 17.84], [2.27, -1.01, 17.86], [6.59, -1.44, 17.84], [9.61, -4.05, 19.23], [12.41, -5.28, 19.22], [12.07, -2.24, 19.27], [11.37, -3.86, 19.24], [2.04, -6.28, 19.21], [4.54, -2.81, 19.25], [0.2, -2.37, 19.28], [2.8, -7.87, 19.29], [5.6, -1.4, 19.29], [5.28, -6.08, 19.28], [4.56, -7.69, 19.32], [8.84, -2.46, 19.21], [11.35, -6.69, 19.19], [7.04, -6.25, 19.22], [4.04, -3.63, 20.7], [1.21, -2.37, 20.7], [1.54, -5.4, 20.62], [2.26, -3.79, 20.71], [11.57, -1.42, 20.73], [9.12, -4.9, 20.68], [-0.23, -5.27, 20.64], [10.84, -7.53, 20.64], [8.03, -6.29, 20.66], [8.36, -1.62, 20.66], [9.08, -7.72, 20.67], [4.78, -5.23, 20.73], [2.28, -8.68, 20.74], [6.6, -1.41, 20.73], [13.47, -2.74, 2.61], [12.57, -0.18, 2.68], [11.67, -5.27, 2.67], [2.57, -2.81, 2.69], [1.66, -0.2, 2.65], [0.74, -5.32, 2.7], [5.34, -2.79, 2.75], [4.4, -0.17, 2.69], [3.49, -5.36, 2.58], [8.05, -2.75, 2.73], [7.14, -7.82, 2.73], [6.24, -5.32, 2.61], [10.76, -2.7, 2.68], [9.84, -0.16, 2.69], [8.94, -5.28, 2.68], [12.58, -4.02, 4.92], [11.67, -1.45, 4.93], [10.77, -6.6, 4.92], [1.66, -4.05, 4.9], [0.75, -1.46, 4.91], [-0.16, -6.6, 4.9], [4.4, -4.05, 4.9], [3.47, -1.46, 4.91], [2.58, -6.62, 4.91], [7.14, -4.04, 4.93], [6.22, -1.46, 4.93], [5.29, -6.6, 4.89], [9.87, -4.02, 4.93], [8.94, -1.46, 4.93], [8.04, -6.6, 4.9], [11.67, -5.31, 7.16], [10.77, -2.72, 7.16], [9.86, -7.88, 7.16], [0.74, -5.32, 7.14], [-0.16, -2.75, 7.17], [12.56, -7.88, 7.18], [3.49, -5.32, 7.12], [2.57, -2.75, 7.13], [1.65, -7.89, 7.14], [6.23, -5.3, 7.13], [5.3, -2.74, 7.13], [4.4, -7.89, 7.12], [8.98, -5.3, 7.16], [8.06, -2.73, 7.16], [7.14, -7.88, 7.15], [10.74, -6.6, 9.45], [9.89, -3.97, 9.42], [8.95, -1.47, 9.46], [-0.18, -6.56, 9.39], [12.57, -4.01, 9.4], [11.64, -1.44, 9.49], [2.58, -6.58, 9.32], [1.69, -4.05, 9.38], [0.76, -1.45, 9.35], [5.33, -6.58, 9.34], [4.41, -4.02, 9.35], [3.48, -1.48, 9.36], [8.02, -6.67, 9.34], [7.14, -4.02, 9.31], [6.24, -1.46, 9.37], [9.84, -7.74, 11.71], [8.0, -2.67, 11.65], [12.54, -7.93, 11.64], [11.62, -5.43, 11.71], [1.63, -7.84, 11.45], [0.75, -5.37, 11.58], [0.07, -2.73, 11.54], [4.47, -7.87, 11.4], [3.46, -5.35, 11.59], [2.63, -2.68, 11.61], [7.2, -7.72, 11.64], [6.25, -5.28, 11.51], [5.38, -2.84, 11.56], [8.91, -5.18, 11.34]], "top_of_the_easiest_route_A": [[9.63, -4.1, 22.18], [-1.19, -5.26, 22.12], [12.06, -2.25, 22.22], [11.38, -3.87, 22.22], [2.11, -6.22, 22.03], [4.59, -2.75, 22.1], [0.18, -2.31, 22.12], [2.8, -7.81, 22.19], [5.65, -1.38, 22.23], [5.24, -6.07, 22.21], [4.56, -7.69, 22.33], [8.88, -2.52, 22.06], [11.42, -6.69, 22.07], [7.01, -6.26, 22.09], [4.11, -3.5, 23.59], [1.15, -2.23, 23.54], [1.59, -5.35, 23.43], [2.31, -3.69, 23.6], [11.53, -1.48, 23.74], [9.19, -5.05, 23.57], [-0.11, -5.2, 23.43], [10.86, -7.47, 23.51], [8.02, -6.38, 23.5], [8.47, -1.66, 23.51], [9.13, -7.75, 23.43], [4.64, -5.18, 23.58], [2.15, -8.51, 23.64], [6.74, -1.38, 23.62], [0.75, -1.39, 0.42], [13.55, -6.65, 0.54], [12.49, -4.07, 0.39], [3.42, -1.67, 0.67], [2.6, -6.6, 0.42], [1.51, -4.14, 0.4], [6.21, -1.46, 0.73], [5.22, -6.84, 0.3], [4.5, -4.03, 0.4], [8.9, -1.39, 0.49], [7.96, -6.63, 0.38], [7.21, -4.07, 0.36], [11.67, -1.36, 0.4], [10.69, -6.55, 0.6], [9.84, -3.82, 0.47], [9.41, -4.2, 13.38], [-0.76, -4.4, 13.54], [12.32, -1.56, 13.47], [11.16, -4.15, 13.22], [2.06, -6.32, 13.32], [4.46, -2.75, 13.5], [-0.09, -2.76, 13.8], [2.7, -8.06, 13.57], [5.58, -1.39, 13.58], [5.05, -6.14, 13.59], [4.42, -7.78, 13.68], [8.95, -2.53, 13.49], [11.23, -7.05, 13.12], [6.79, -6.4, 13.46], [3.99, -3.66, 14.9], [1.16, -2.54, 15.01], [1.55, -5.52, 14.82], [2.24, -3.89, 14.83], [11.58, -1.28, 14.99], [8.97, -4.97, 14.87], [-0.2, -5.28, 14.93], [10.76, -7.47, 14.8], [7.88, -6.34, 14.82], [8.34, -1.64, 14.85], [9.0, -7.72, 14.69], [4.69, -5.25, 15.02], [2.14, -1.09, 15.02], [6.59, -1.47, 14.99], [9.56, -4.07, 16.29], [12.38, -5.28, 16.3], [12.06, -2.24, 16.36], [11.33, -3.85, 16.23], [2.0, -6.33, 16.31], [4.49, -2.83, 16.37], [0.17, -2.45, 16.45], [2.74, -7.93, 16.42], [5.56, -1.44, 16.41], [5.22, -6.12, 16.42], [4.5, -7.74, 16.4], [8.83, -2.46, 16.32], [11.27, -6.64, 16.27], [6.98, -6.3, 16.34], [3.99, -3.66, 17.82], [1.18, -2.43, 17.86], [1.5, -5.46, 17.75], [2.22, -3.85, 17.79], [11.57, -1.4, 17.81], [9.07, -4.89, 17.76], [-0.27, -5.32, 17.75], [10.81, -7.52, 17.74], [8.0, -6.3, 17.76], [8.33, -1.62, 17.77], [9.05, -7.72, 17.72], [4.76, -5.25, 17.85], [2.24, -1.02, 17.87], [6.57, -1.45, 17.84], [9.59, -4.06, 19.22], [12.4, -5.28, 19.21], [12.06, -2.24, 19.27], [11.35, -3.86, 19.22], [2.02, -6.28, 19.2], [4.52, -2.81, 19.25], [0.19, -2.38, 19.29], [2.78, -7.88, 19.29], [5.59, -1.41, 19.29], [5.27, -6.09, 19.29], [4.54, -7.7, 19.32], [8.83, -2.47, 19.21], [11.34, -6.7, 19.19], [7.03, -6.26, 19.22], [4.03, -3.63, 20.71], [1.21, -2.37, 20.71], [1.53, -5.4, 20.62], [2.25, -3.79, 20.71], [11.56, -1.42, 20.73], [9.12, -4.91, 20.68], [-0.24, -5.27, 20.63], [10.84, -7.53, 20.65], [8.03, -6.29, 20.66], [8.36, -1.62, 20.66], [9.07, -7.72, 20.67], [4.78, -5.24, 20.73], [2.28, -8.68, 20.75], [6.6, -1.41, 20.72], [13.48, -2.74, 2.61], [12.58, -0.18, 2.68], [11.67, -5.27, 2.67], [2.58, -2.81, 2.69], [1.67, -0.2, 2.65], [0.75, -5.32, 2.7], [5.34, -2.79, 2.75], [4.41, -0.17, 2.69], [3.5, -5.36, 2.58], [8.06, -2.74, 2.74], [7.15, -7.82, 2.73], [6.24, -5.31, 2.61], [10.77, -2.7, 2.68], [9.84, -0.16, 2.69], [8.95, -5.27, 2.69], [12.59, -4.0, 4.92], [11.68, -1.44, 4.92], [10.78, -6.58, 4.92], [1.68, -4.04, 4.9], [0.78, -1.46, 4.89], [-0.14, -6.59, 4.9], [4.42, -4.04, 4.91], [3.5, -1.45, 4.92], [2.6, -6.61, 4.91], [7.16, -4.03, 4.94], [6.24, -1.44, 4.94], [5.31, -6.59, 4.9], [9.88, -4.01, 4.94], [8.96, -1.45, 4.94], [8.06, -6.58, 4.91], [11.7, -5.28, 7.14], [10.78, -2.72, 7.17], [9.86, -7.86, 7.15], [0.78, -5.3, 7.13], [-0.13, -2.73, 7.16], [12.6, -7.88, 7.13], [3.52, -5.31, 7.13], [2.6, -2.74, 7.13], [1.7, -7.88, 7.13], [6.26, -5.29, 7.14], [5.34, -2.73, 7.14], [4.44, -7.87, 7.14], [8.95, -5.31, 7.2], [8.08, -2.71, 7.17], [7.15, -7.86, 7.15], [10.82, -6.6, 9.33], [9.92, -3.95, 9.41], [8.92, -1.34, 9.43], [-0.15, -6.54, 9.35], [12.6, -3.98, 9.38], [11.68, -1.41, 9.41], [2.62, -6.57, 9.33], [1.73, -4.04, 9.39], [0.79, -1.45, 9.34], [5.44, -6.57, 9.37], [4.45, -4.03, 9.36], [3.52, -1.48, 9.36], [7.19, -4.01, 9.34], [6.28, -1.45, 9.37], [9.85, -7.89, 11.8], [8.06, -2.75, 11.58], [12.61, -7.88, 11.55], [11.52, -5.5, 11.61], [10.81, -2.68, 11.63], [1.64, -7.85, 11.46], [0.75, -5.35, 11.57], [0.06, -2.74, 11.52], [4.48, -7.86, 11.41], [3.5, -5.39, 11.6], [2.71, -2.66, 11.61], [7.11, -7.89, 11.68], [6.29, -5.32, 11.53], [5.37, -2.89, 11.56], [8.66, -5.98, 10.61]]}, "run_times": ["search for forms and paths on the learned potential PET-MAD, 30 runs (127 to 203 atoms): 2 to 3,323 s each on 8 vCPUs (AMD EPYC, Intel Xeon).", "search for forms and paths on the learned potential PET-MAD, 2 runs (201 to 203 atoms): 5,450 to 9,862 s each on 16 vCPUs (AMD EPYC, Intel Xeon).", "force constants on the learned potential PET-MAD, from which DFT's optimiser starts, 24 runs (201 to 203 atoms): 53 to 345 s each on 8 vCPUs (AMD EPYC, Intel Xeon).", "r²SCAN relaxations of forms, paths and saddles in the DFT code, 31 runs (201 to 203 atoms): 21 to 382 s each on one H100.", "r²SCAN single point, with a search for lower electronic states, in the DFT code, 19 runs (127 to 203 atoms): 36 to 70 s each on one H100.", "PBEsol stresses of the perfect crystal, for its lattice, in the DFT code (1 atoms): 5 s on 16 vCPUs (AMD EPYC).", "PBEsol single point, with a search for lower electronic states, in the DFT code, 9 runs (127 to 203 atoms): 25 to 31 s each on one H100.", "RPBE stresses of the perfect crystal, for its lattice, in the DFT code (1 atoms): 4 s on 16 vCPUs (AMD EPYC).", "RPBE single point, with a search for lower electronic states, in the DFT code, 9 runs (127 to 203 atoms): 20 to 39 s each on one H100.", "r²SCAN single point, with a search for lower electronic states, in the DFT code (202 atoms): 45 s on one H200.", "PBEsol single point, with a search for lower electronic states, in the DFT code (202 atoms): 24 s on one H200.", "RPBE single point, with a search for lower electronic states, in the DFT code (202 atoms): 27 s on one H200.", "r²SCAN relaxations of forms, paths and saddles in the DFT code, 6 runs (127 to 128 atoms): 259 to 1,756 s each on 8 vCPUs (AMD EPYC, AMD EPYC 9755).", "r²SCAN single point, with a search for lower electronic states, in the DFT code (128 atoms): 387 s on 16 vCPUs (AMD EPYC).", "PBEsol single point, with a search for lower electronic states, in the DFT code (128 atoms): 217 s on 16 vCPUs (AMD EPYC).", "RPBE single point, with a search for lower electronic states, in the DFT code (128 atoms): 160 s on 16 vCPUs (AMD EPYC)."]}